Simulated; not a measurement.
{"formula": "Na3NdEr2S6", "space_group": "C2/m", "property": "relaxed structure and formation energy", "method": {"name": "r²SCAN", "program": "our DFT code", "known_error": "On compounds of trivalent lanthanides with 4f in the core in our tests, it missed measured volumes by 1.5% and five formation enthalpies by 0.1 eV per atom on average. Its competing phases and elements may have used any of our builds. Put on one zero, their energies agreed within 0.13 meV per atom in nine of ten, but about one magnetic run in fifty ended in another state."}, "notes": ["A learned potential took the relaxation's first steps, and DFT finished it. No distortion of lower symmetry was looked for, except any that an order of spins or orbitals brings, so the crystal may be unstable against one.", "The hull is built from a list of measured and predicted phases of these elements, in the same method. Most of those were relaxed by a learned potential and then loosely by DFT, which in a few left the potential's cell as it was.", "A label such as Na1 counts that element's sites, in the structure's order.", "The formation energy is relative to bcc Na, double hcp Nd, hcp Er (taken without spin, though weak 5d moments would lower that metal by about 20 meV per atom in r²SCAN with 4f frozen) and orthorhombic S₈.", "Our list of phases has no other structure of this formula, so none was compared.", "Nd and Er are calculated as trivalent, with their 4f electrons held in the core, so those moments and levels are left out. Their PAW files are pslibrary's, regenerated with an added f projector that was set by agreement with VASP.", "Holding 4f in the core leaves false steps in formation energy from one lanthanide to the next. The energy above the hull mostly cancels these steps. A frozen 4f shell overstates the lanthanides' contraction. In our r²SCAN tests against measured cells, insulators' volumes were typically 2% too large with Pr or Nd and 1 to 2% too small with Dy to Tm, against 0.5% too large with Y, La or Lu.", "The gap in r²SCAN is usually too narrow, but the 4f levels that are left out, above all Pr's and Tb's, can really lie inside a wide gap, and make the real one narrower still."], "values": {"formation_energy_eV_per_atom": -2.123, "energy_above_hull_meV_per_atom": 6, "band_gap_eV": 2.64, "gap_is_direct": false, "least_direct_gap_eV": 2.97, "density_g_per_cm3": 4.47, "volume_Å3_per_atom": 22.91, "magnetic_order_without_4f_moments": "none", "dimensions_of_bonding": 3, "is_polar": false, "nearest_neighbours_Å": {"Er–S": 2.73, "Nd–S": 2.83, "Na–S": 2.86}, "neighbours": {"Na1": "6 S (2 at 2.86 and 4 at 2.96 Å) [NaS₆ octahedron, angles 85 to 95°]", "Na2": "6 S (2 at 2.87, 2 at 2.95 and 2 at 2.96 Å) [NaS₆ octahedron, angles 85 to 95°]", "Nd": "6 S at 2.83 Å [NdS₆ octahedron, angles 86 to 94°]", "Er": "6 S at 2.73 Å [ErS₆ octahedron, angles 86 to 92°]", "S1": "2 Er at 2.73 Å, 1 Nd at 2.83 Å and 3 Na (1 at 2.86 and 2 at 2.95 Å)", "S2": "2 Er at 2.73 Å, 1 Nd at 2.83 Å and 3 Na (1 at 2.87 and 2 at 2.96 Å)"}, "shortest_distances_of_other_pairs_Å": {"Na–Na": 3.98, "Er–Er": 3.99, "Nd–Er": 3.99}, "lowest_mixture_of_other_formulas": [{"formula": "NaErS2", "space_group": "R-3m", "share_of_atoms": 0.667, "formation_energy_eV_per_atom": -2.153, "structure_is_from": "the Materials Project"}, {"formula": "NaNdS2", "space_group": "R-3m", "share_of_atoms": 0.333, "formation_energy_eV_per_atom": -2.081, "structure_is_from": "the Materials Project"}], "energy_above_that_mixture_meV_per_atom": 6}, "structure": {"cell": {"a": 6.921, "b": 11.991, "c": 7.017, "beta": 109.23}, "sites": [["Na", "2a", 0, 0, 0], ["Na", "4g", 0, 0.334, 0], ["Nd", "2d", 0, 0.5, 0.5], ["Er", "4h", 0, 0.1669, 0.5], ["S", "4i", 0.2321, 0, 0.7298], ["S", "8j", 0.2487, 0.3278, 0.7287]], "relaxed_in": "r²SCAN", "before_relaxation": {"source": "a calculated one from the Alexandria database", "space_group": "C2/m", "cell": {"a": 6.949, "b": 12.036, "c": 7.079, "beta": 109.12}, "sites": [["Na", "2a", 0, 0, 0], ["Na", "4g", 0, 0.3338, 0], ["Nd", "2d", 0, 0.5, 0.5], ["Er", "4h", 0, 0.1669, 0.5], ["S", "4i", 0.2322, 0, 0.7282], ["S", "8j", 0.2478, 0.3281, 0.7271]]}}, "notes_on_the_results": {"notes": ["Through its 6 S, each Na shares edges with 6 Na, 2 Nd and 4 Er, and corners with 2 Nd and 4 Er. Through its 6 S, Nd shares edges with 6 Na and 6 Er, and corners with 6 Na. Through its 6 S, Er shares edges with 6 Na, 3 Nd and 3 Er, and corners with 6 Na.", "No moments survive from a start with parallel spins.", "The band gap is indirect, from Γ to the zone-boundary point k = (0, 1, 0). The least direct gap lies at the zone-boundary point k = (0.5, 0.5, −0.5). Here k is in the reciprocal axes of the conventional cell."]}, "run_times": {"relaxation_and_ground_state": ["The learned potential PET-OMat, first guess at the structure, which DFT may not use (12 atoms): 8 s on 4 vCPUs (AMD EPYC).", "Our DFT code, r²SCAN single point, 2 runs (12 atoms): 21 s (160 k-points) and 32 s (32 k-points, spin-polarised) on 4 vCPUs.", "Our DFT code, r²SCAN relaxation (12 atoms, 32 k-points, 6 steps): 19 s on 4 vCPUs (Intel Xeon).", "Our DFT code, r²SCAN single point with band energies (12 atoms, 36 k-points, bands at 64 k-points): 24 s on 16 vCPUs (Intel Xeon).", "Our DFT code, r²SCAN single point with band energies, 2 runs (12 atoms, 36 k-points): 12 s (bands at 18 k-points) and 17 s (bands at 15 k-points) on 4 vCPUs.", "Together these used 14 vCPU-minutes."]}}